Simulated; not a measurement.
{"material": "NiGe on CdS(0001)", "family": "semiconductors under one contact", "design": {"semiconductor": "CdS", "face": "(0001)", "contact": "NiGe"}, "name": "NiGe on CdS(0001)", "semiconductor": "CdS", "semiconductor_face": "(0001)", "contact": "NiGe", "contact_structure": "MnP type", "contact_space_group": "Pnma", "spin": "none, so any magnetic order is left out", "terminating_element": null, "segregated_element": null, "method": "Periodic cells of alternating semiconductor and contact, each with two interfaces and its own orientation of the contact, which takes the strain. The learned potential PET-MAD chose each cell's endings and arrangement. Our DFT code then relaxed all but the semiconductor's middle in r²SCAN (PAW, 480 eV). A barrier joins r²SCAN's Fermi level to the bulk's HSE06 band edges through the electrostatic potential in that middle, with spin–orbit coupling in the valence edge. It is the named face's, and the interface energy is the mean of that face's and the opposite one's. The interface energy is against the bulk semiconductor and the strained contact, whose strain energy is the learned potential's, at the chemical potentials given, which are in the middle of any range that is left free, and against the pure element for any added atoms. That with no reservoir has each cell at the potentials that favour it least, of those that the two crystals allow. A relaxation has settled once its forces are under 0.12 eV/Å and the next step promises under 0.03 eV, or once they are under 0.35 eV/Å and two steps have gained under 0.03 eV.", "check_against_measurements": {"summary": "The calculated electron barriers were compared with 84 published values, for cleanly laid metals and a few silicides on 16 semiconductors, and their difference between two semiconductors under one contact was 0.42 eV off (root mean square), or 0.38 eV without two partly finished cases. Diamond, SiC, GaN and ZnO were then set aside, as their barriers had been 0.6 to 1.2 eV off in separate checks of changing the contact, and on the other eleven it was 0.30 eV off, against 0.58 eV for predicting none, with barriers that were 0.16 eV too low on average, and nearly 0.4 eV on ZnS, ZnTe and CdTe. The difference between two contacts on one III–V crystal was worse than predicting none, and so was that between two nitrides or other such compounds on Si or Ge. On Ge, counting a later comparison, six of the seven contacts that were calculated under 0.35 eV measure 0.49 to 0.60. The ordered alloys, InAs, GaSb, AlSb, AlP, BP, BAs, BeTe, CdSe, the polar faces of CdS, compound contacts on any of these but Si and Ge, hole barriers, interface energies and the effect of changing the face are unchecked.", "properties": {"electron barrier": {"bar": "missed, with an error in a change of 0.42 eV, against a bar of 0.40 and 1.50 for predicting no change, once two partly finished cases are counted", "least_change_taken_as_resolved": "0.45 eV"}}, "failed": {"a barrier's change between two contacts on one III–V crystal": "an error in a change of 0.22 eV, against a bar of 0.40 and 0.17 for predicting no change", "a barrier's change between two nitrides or other such compounds on Si or Ge": "an error in a change of 0.36 eV, against a bar of 0.40 and 0.26 for predicting no change"}}, "notes": ["on this polar face the barrier is rough, as the potential's slope in the semiconductor's middle is followed in a straight line to the face", "every interface is clean and at 0 K; the search lets the outer 3 to 4 Å of each crystal mix, which for a reactive metal can take up most or all of the contact, as that may be only 11 Å thick", "the search is short and can miss the lowest arrangement, and the barriers have no image lowering or band bending", "the k-mesh is shifted to leave out the zone's centre, so states at a band's very edge aren't sampled; a negative barrier means that the Fermi level lies in the band, and its size is rough", "VASP supplied the band edges' small steps from the k-mesh to the true extrema, and the spin–orbit shift", "the search could add or remove outer atoms, so the element that meets the contact needn't be the one that usually ends this face"], "caution": "Some of these results are doubtful; see the notes after them.", "electron_barrier_eV": 0.28, "hole_barrier_eV": 1.89, "hse06_band_gap_eV": 2.16, "interface_energy_J_per_m2": 1.0, "interface_energy_with_no_reservoir_J_per_m2": 1.63, "values_are": "means over the cells", "cells_without_a_result": 0, "barrier_standard_error_eV": 0.1, "barrier_standard_error_is": "from these cells' scatter", "chemical_potentials_against_the_elements_eV": {"Cd": -0.81, "S": -0.81, "Ni": -0.26, "Ge": -0.26}, "cells": [{"contact_face": "(001)", "contact_strains_percent": [4.7, -1.8], "area_angstrom2": 75.3, "formula": "Cd35Ge32Ni40S40", "electron_barrier_eV": 0.38, "hole_barrier_eV": 1.79, "interface_energy_J_per_m2": 1.11, "rough_electron_barrier_at_the_opposite_face_eV": 0.23, "depth_of_the_deepest_atom_whose_bonding_differs_from_the_bulks_angstrom": 3.6, "k_mesh": [4, 4, 1], "largest_force_eV_per_angstrom": 0.097, "relaxation_settled": true, "thickest_mixed_layer_angstrom": 0.2, "contact_atoms": 72, "contact_atoms_over_3.6_angstrom_from_the_semiconductors": 46, "structure_from_the_learned_potential": {"lattice_angstrom": [[0.0, 7.223, 0.0], [-10.426, -3.612, 0.0], [-4.137, -0.274, 38.382]], "species": ["Ni", "Ni", "Ni", "Ni", "Ge", "Ge", "Ge", "Ge", "Ge", "Ge", "Ge", "Ge", "Ni", "Ni", "Ni", "Ni", "Ni", "Ni", "S", "S", "S", "S", "S", "Cd", "Cd", "Cd", "Cd", "Cd", "S", "S", "S", "S", "S", "Cd", "Cd", "Cd", "Cd", "Cd", "S", "S", "S", "S", "S", "Cd", "Cd", "Cd", "Cd", "Cd", "S", "S", "S", "S", "S", "Cd", "Cd", "Cd", "Cd", "Cd", "S", "S", "S", "S", "S", "Cd", "Cd", "Cd", "Cd", "Cd", "S", "S", "S", "S", "S", "Cd", "Cd", "Cd", "Cd", "Cd", "S", "S", "S", "S", "S", "Cd", "Cd", "Cd", "Cd", "Cd", "S", "S", "Ni", "S", "S", "S", "Ni", "Ni", "Ni", "Ni", "Ni", "Ni", "Ni", "Ni", "Ni", "Ge", "Ge", "Ge", "Ge", "Ge", "Ge", "Ge", "Ge", "Ni", "Ni", "Ni", "Ni", "Ni", "Ni", "Ni", "Ni", "Ge", "Ge", "Ge", "Ge", "Ge", "Ge", "Ge", "Ge", "Ni", "Ni", "Ni", "Ni", "Ni", "Ni", "Ni", "Ni", "Ge", "Ge", "Ge", "Ge", "Ge", "Ge", "Ge", "Ge", "Ni", "Ni", "Ni", "Ni"], "cartesian_positions_angstrom": [[-6.986, 4.328, -16.887], [-6.984, 0.662, -16.886], [-1.761, 0.63, -16.843], [-1.763, 4.359, -16.848], [-5.433, -1.116, -16.302], [-0.315, 2.498, -16.162], [-5.531, 2.496, -16.181], [-0.223, 6.107, -16.1], [-8.569, 0.638, -15.181], [-3.418, 0.664, -15.192], [-3.425, 4.301, -15.196], [-8.564, -2.886, -15.164], [-7.054, -1.124, -14.651], [-1.993, 6.086, -14.592], [-4.373, 2.483, -14.174], [-4.56, -1.125, -14.132], [-9.616, -1.118, -14.12], [-9.467, 2.487, -14.096], [-6.224, -1.195, -12.564], [-2.045, 6.064, -12.385], [-8.399, 2.434, -12.19], [-0.033, 2.428, -12.133], [-4.172, 2.472, -12.035], [-6.32, 3.691, -11.469], [-8.322, 0.024, -11.445], [-4.132, 0.008, -11.435], [-2.064, 3.735, -11.381], [-0.034, 7.254, -11.315], [-6.278, 3.633, -8.916], [-8.308, -0.002, -8.904], [-4.191, -0.005, -8.913], [-2.088, 3.631, -8.847], [-0.021, 7.231, -8.804], [-4.195, 2.418, -8.062], [-8.338, 2.405, -8.046], [-10.409, -1.17, -8.042], [-6.254, -1.212, -8.025], [-2.12, 6.032, -8.022], [-10.426, -1.204, -5.5], [-6.256, -1.204, -5.5], [-8.341, 2.408, -5.5], [-2.085, 6.019, -5.5], [-4.17, 2.408, -5.5], [-8.341, 0.0, -4.666], [-4.17, 0.0, -4.666], [-6.256, 3.612, -4.666], [0.0, 0.0, -4.666], [-2.085, 3.612, -4.666], [-8.341, 0.0, -2.112], [-4.17, 0.0, -2.112], [-6.256, 3.612, -2.112], [0.0, 0.0, -2.112], [-2.085, 3.612, -2.112], [-10.426, -1.204, -1.277], [-6.256, -1.204, -1.277], [-8.341, 2.408, -1.277], [-2.085, 6.019, -1.277], [-4.17, 2.408, -1.277], [-10.426, -1.204, 1.277], [-6.256, -1.204, 1.277], [-8.341, 2.408, 1.277], [-2.085, 6.019, 1.277], [-4.17, 2.408, 1.277], [-8.341, 0.0, 2.112], [-4.17, 0.0, 2.112], [-6.256, 3.612, 2.112], [0.0, 0.0, 2.112], [-2.085, 3.612, 2.112], [-8.341, 0.0, 4.666], [-4.17, 0.0, 4.666], [-6.256, 3.612, 4.666], [0.0, 0.0, 4.666], [-2.085, 3.612, 4.666], [-10.426, -1.204, 5.5], [-6.256, -1.204, 5.5], [-8.341, 2.408, 5.5], [-2.085, 6.019, 5.5], [-4.17, 2.408, 5.5], [-2.077, 5.951, 8.014], [-6.276, -1.203, 8.043], [-8.335, 2.348, 8.056], [-10.347, -1.128, 8.082], [-4.196, 2.404, 8.134], [0.02, 0.021, 8.613], [-4.15, -0.047, 8.751], [-6.305, 3.632, 8.888], [-2.071, 3.563, 8.914], [-8.272, -0.0, 9.091], [-0.987, 0.266, 11.048], [-4.173, -0.727, 11.293], [-9.264, 3.957, 11.342], [-7.113, 4.088, 11.328], [-1.854, 3.7, 11.492], [-7.522, 0.401, 11.568], [-6.038, -1.258, 12.332], [-0.715, 5.672, 12.367], [-6.243, 2.291, 12.384], [-0.694, 2.0, 12.438], [-3.263, 4.989, 12.532], [-2.633, 0.208, 12.596], [-3.32, 2.529, 12.824], [-8.529, -1.289, 12.78], [-8.662, 1.927, 12.753], [-4.895, 0.692, 13.391], [-5.085, 3.971, 13.498], [-10.138, 0.273, 13.509], [-9.943, -3.362, 13.551], [-1.974, 5.818, 14.406], [-1.768, 2.222, 14.559], [-7.007, -1.381, 14.556], [-7.156, 2.216, 14.589], [-3.312, 0.496, 15.149], [-3.347, 3.993, 15.162], [-8.538, 0.363, 15.246], [-8.505, 4.083, 15.327], [-5.958, 4.017, 15.752], [-0.721, 0.326, 15.703], [-5.927, 0.417, 15.721], [-0.729, 4.094, 15.737], [-4.387, 5.846, 16.325], [-9.689, -1.385, 16.404], [-4.43, 2.229, 16.384], [-9.59, 2.203, 16.416], [-2.358, 4.031, 17.426], [-7.518, 4.026, 17.527], [-2.336, 0.42, 17.418], [-7.516, 0.42, 17.473], [-0.818, 5.827, 18.064], [-5.995, -1.384, 18.046], [-0.837, 2.23, 18.104], [-6.003, 2.223, 18.117], [-3.402, 5.844, 18.614], [-8.632, -1.38, 18.637], [-3.416, 2.223, 18.623], [-8.595, 2.216, 18.677], [-4.924, 4.046, 19.262], [-10.169, -3.206, 19.235], [-4.927, 0.404, 19.267], [-10.165, 0.427, 19.24], [-1.783, 5.836, 20.346], [-7.009, -1.387, 20.316], [-1.851, 2.222, 20.357], [-6.962, 2.22, 20.403], [-3.319, 4.056, 20.943], [-8.528, 4.01, 20.882], [-3.321, 0.394, 20.949], [-8.526, 0.436, 20.888]]}, "structure_relaxed_in_r2scan": {"lattice_angstrom": [[0.0, 7.223, 0.0], [-10.426, -3.612, 0.0], [-4.16, -0.263, 38.405]], "species": ["Ni", "Ni", "Ni", "Ni", "Ge", "Ge", "Ge", "Ge", "Ge", "Ge", "Ge", "Ge", "Ni", "Ni", "Ni", "Ni", "Ni", "Ni", "S", "S", "S", "S", "S", "Cd", "Cd", "Cd", "Cd", "Cd", "S", "S", "S", "S", "S", "Cd", "Cd", "Cd", "Cd", "Cd", "S", "S", "S", "S", "S", "Cd", "Cd", "Cd", "Cd", "Cd", "S", "S", "S", "S", "S", "Cd", "Cd", "Cd", "Cd", "Cd", "S", "S", "S", "S", "S", "Cd", "Cd", "Cd", "Cd", "Cd", "S", "S", "S", "S", "S", "Cd", "Cd", "Cd", "Cd", "Cd", "S", "S", "S", "S", "S", "Cd", "Cd", "Cd", "Cd", "Cd", "S", "S", "Ni", "S", "S", "S", "Ni", "Ni", "Ni", "Ni", "Ni", "Ni", "Ni", "Ni", "Ni", "Ge", "Ge", "Ge", "Ge", "Ge", "Ge", "Ge", "Ge", "Ni", "Ni", "Ni", "Ni", "Ni", "Ni", "Ni", "Ni", "Ge", "Ge", "Ge", "Ge", "Ge", "Ge", "Ge", "Ge", "Ni", "Ni", "Ni", "Ni", "Ni", "Ni", "Ni", "Ni", "Ge", "Ge", "Ge", "Ge", "Ge", "Ge", "Ge", "Ge", "Ni", "Ni", "Ni", "Ni"], "cartesian_positions_angstrom": [[-6.97, 4.337, -16.881], [-6.969, 0.648, -16.884], [-1.747, 0.644, -16.831], [-1.755, 4.354, -16.843], [-5.384, -1.116, -16.298], [-0.28, 2.5, -16.184], [-5.508, 2.488, -16.217], [-0.199, 6.102, -16.111], [-8.575, 0.622, -15.2], [-3.42, 0.66, -15.204], [-3.424, 4.317, -15.204], [-8.567, -2.877, -15.179], [-7.039, -1.134, -14.674], [-1.976, 6.091, -14.587], [-4.395, 2.488, -14.19], [-4.549, -1.12, -14.116], [-9.652, -1.119, -14.1], [-9.459, 2.484, -14.113], [-6.236, -1.179, -12.572], [-2.043, 6.072, -12.382], [-8.395, 2.436, -12.187], [-0.049, 2.43, -12.094], [-4.164, 2.465, -12.041], [-6.312, 3.708, -11.502], [-8.312, 0.014, -11.459], [-4.138, 0.003, -11.452], [-2.079, 3.749, -11.388], [-0.031, 7.248, -11.326], [-6.276, 3.626, -8.926], [-8.311, -0.007, -8.899], [-4.194, -0.011, -8.906], [-2.093, 3.629, -8.837], [-0.019, 7.225, -8.797], [-4.197, 2.412, -8.074], [-8.333, 2.401, -8.058], [-10.413, -1.175, -8.057], [-6.257, -1.222, -8.037], [-2.12, 6.029, -8.032], [-10.426, -1.204, -5.5], [-6.256, -1.204, -5.5], [-8.341, 2.408, -5.5], [-2.085, 6.019, -5.5], [-4.17, 2.408, -5.5], [-8.341, 0.0, -4.666], [-4.17, 0.0, -4.666], [-6.256, 3.612, -4.666], [0.0, 0.0, -4.666], [-2.085, 3.612, -4.666], [-8.341, 0.0, -2.112], [-4.17, 0.0, -2.112], [-6.256, 3.612, -2.112], [0.0, 0.0, -2.112], [-2.085, 3.612, -2.112], [-10.426, -1.204, -1.277], [-6.256, -1.204, -1.277], [-8.341, 2.408, -1.277], [-2.085, 6.019, -1.277], [-4.17, 2.408, -1.277], [-10.426, -1.204, 1.277], [-6.256, -1.204, 1.277], [-8.341, 2.408, 1.277], [-2.085, 6.019, 1.277], [-4.17, 2.408, 1.277], [-8.341, 0.0, 2.112], [-4.17, 0.0, 2.112], [-6.256, 3.612, 2.112], [0.0, 0.0, 2.112], [-2.085, 3.612, 2.112], [-8.341, 0.0, 4.666], [-4.17, 0.0, 4.666], [-6.256, 3.612, 4.666], [0.0, 0.0, 4.666], [-2.085, 3.612, 4.666], [-10.426, -1.204, 5.5], [-6.256, -1.204, 5.5], [-8.341, 2.408, 5.5], [-2.085, 6.019, 5.5], [-4.17, 2.408, 5.5], [-2.052, 5.946, 7.995], [-6.272, -1.2, 8.031], [-8.316, 2.334, 8.035], [-10.345, -1.141, 8.064], [-4.188, 2.388, 8.104], [0.051, 0.007, 8.659], [-4.129, -0.057, 8.781], [-6.278, 3.625, 8.901], [-2.072, 3.556, 8.919], [-8.278, -0.011, 9.107], [-0.987, 0.298, 11.049], [-4.195, -0.828, 11.242], [-9.248, 3.971, 11.356], [-7.09, 4.061, 11.296], [-1.892, 3.674, 11.47], [-7.586, 0.381, 11.601], [-6.061, -1.275, 12.324], [-0.7, 5.721, 12.372], [-6.25, 2.278, 12.369], [-0.707, 2.028, 12.459], [-3.255, 4.97, 12.576], [-2.694, 0.191, 12.569], [-3.296, 2.523, 12.877], [-8.569, -1.271, 12.849], [-8.656, 1.956, 12.817], [-4.914, 0.651, 13.377], [-5.089, 3.953, 13.517], [-10.179, 0.31, 13.526], [-9.969, -3.324, 13.564], [-1.949, 5.86, 14.403], [-1.734, 2.215, 14.587], [-6.97, -1.375, 14.55], [-7.085, 2.212, 14.598], [-3.33, 0.53, 15.128], [-3.335, 4.013, 15.16], [-8.539, 0.381, 15.235], [-8.497, 4.066, 15.299], [-5.95, 4.029, 15.787], [-0.704, 0.336, 15.753], [-5.94, 0.414, 15.765], [-0.722, 4.095, 15.781], [-4.344, 5.864, 16.335], [-9.64, -1.382, 16.417], [-4.394, 2.241, 16.395], [-9.561, 2.209, 16.423], [-2.386, 4.033, 17.423], [-7.547, 4.037, 17.514], [-2.367, 0.428, 17.407], [-7.542, 0.423, 17.479], [-0.811, 5.831, 18.042], [-5.978, -1.371, 18.025], [-0.826, 2.228, 18.082], [-5.992, 2.23, 18.1], [-3.387, 5.851, 18.643], [-8.614, -1.376, 18.668], [-3.408, 2.229, 18.667], [-8.586, 2.227, 18.7], [-4.958, 4.059, 19.276], [-10.198, -3.197, 19.25], [-4.961, 0.41, 19.29], [-10.193, 0.425, 19.254], [-1.765, 5.845, 20.357], [-6.984, -1.374, 20.323], [-1.825, 2.228, 20.363], [-6.954, 2.23, 20.41], [-3.33, 4.061, 20.927], [-8.539, 4.014, 20.88], [-3.33, 0.398, 20.938], [-8.533, 0.445, 20.877]]}}, {"contact_face": "(101)", "contact_strains_percent": [6.0, 4.7], "area_angstrom2": 60.2, "formula": "Cd28Ge25Ni30S32", "electron_barrier_eV": 0.18, "hole_barrier_eV": 1.99, "interface_energy_J_per_m2": 0.89, "rough_electron_barrier_at_the_opposite_face_eV": 0.43, "depth_of_the_deepest_atom_whose_bonding_differs_from_the_bulks_angstrom": 3.6, "k_mesh": [4, 4, 1], "largest_force_eV_per_angstrom": 0.085, "relaxation_settled": true, "thickest_mixed_layer_angstrom": 0.0, "contact_atoms": 55, "contact_atoms_over_3.6_angstrom_from_the_semiconductors": 34, "structure_from_the_learned_potential": {"lattice_angstrom": [[0.0, 7.223, 0.0], [-8.341, 0.0, 0.0], [-5.169, -2.102, 38.175]], "species": ["Ni", "Ni", "Ni", "Ge", "Ni", "Ge", "Ge", "Ge", "Ge", "Ge", "Ge", "Ni", "Ni", "Ni", "Ni", "S", "S", "S", "S", "Cd", "Cd", "Cd", "Cd", "S", "S", "S", "S", "Cd", "Cd", "Cd", "Cd", "S", "S", "S", "S", "Cd", "Cd", "Cd", "Cd", "S", "S", "S", "S", "Cd", "Cd", "Cd", "Cd", "S", "S", "S", "S", "Cd", "Cd", "Cd", "Cd", "S", "S", "S", "S", "Cd", "Cd", "Cd", "Cd", "S", "S", "S", "S", "Cd", "Cd", "Cd", "Cd", "S", "S", "S", "S", "Ni", "Ni", "Ni", "Ni", "Ni", "Ni", "Ge", "Ge", "Ni", "Ge", "Ge", "Ni", "Ni", "Ni", "Ge", "Ge", "Ge", "Ge", "Ni", "Ni", "Ge", "Ge", "Ni", "Ni", "Ni", "Ni", "Ge", "Ge", "Ni", "Ni", "Ge", "Ge", "Ge", "Ge", "Ni", "Ni", "Ge", "Ge", "Ni", "Ni"], "cartesian_positions_angstrom": [[-7.317, 6.53, -16.268], [-7.115, 2.762, -16.286], [-2.773, 4.39, -16.49], [-4.673, 2.817, -16.582], [-2.891, 1.135, -16.43], [-4.548, 6.484, -16.444], [-1.457, 6.493, -16.039], [-1.274, 2.719, -15.735], [-7.467, 4.677, -14.826], [-6.716, 0.994, -14.717], [-3.901, 4.712, -14.492], [-5.532, 3.013, -14.337], [-5.719, 6.138, -14.34], [-1.544, 4.82, -14.35], [-8.125, 2.668, -13.971], [-4.375, 2.441, -12.452], [-1.897, 5.935, -12.412], [-6.168, 6.036, -12.163], [-0.172, 2.339, -11.899], [-4.003, 7.244, -11.626], [-2.331, 3.625, -11.422], [-6.353, 3.61, -11.322], [-8.286, 7.106, -11.297], [-4.116, 0.018, -9.023], [-2.156, 3.622, -8.884], [-6.273, 3.621, -8.805], [-8.322, 7.204, -8.781], [-6.167, 6.053, -8.051], [-0.058, 2.427, -8.06], [-2.108, 6.021, -8.039], [-4.197, 2.365, -8.038], [-6.256, 6.019, -5.5], [-8.341, 2.408, -5.5], [-2.085, 6.019, -5.5], [-4.17, 2.408, -5.5], [-4.17, 7.223, -4.666], [-6.256, 3.612, -4.666], [0.0, 0.0, -4.666], [-2.085, 3.612, -4.666], [-4.17, 7.223, -2.112], [-6.256, 3.612, -2.112], [0.0, 0.0, -2.112], [-2.085, 3.612, -2.112], [-6.256, 6.019, -1.277], [-8.341, 2.408, -1.277], [-2.085, 6.019, -1.277], [-4.17, 2.408, -1.277], [-6.256, 6.019, 1.277], [-8.341, 2.408, 1.277], [-2.085, 6.019, 1.277], [-4.17, 2.408, 1.277], [-4.17, 7.223, 2.112], [-6.256, 3.612, 2.112], [0.0, 0.0, 2.112], [-2.085, 3.612, 2.112], [-4.17, 7.223, 4.666], [-6.256, 3.612, 4.666], [0.0, 0.0, 4.666], [-2.085, 3.612, 4.666], [-6.256, 6.019, 5.5], [-8.341, 2.408, 5.5], [-2.085, 6.019, 5.5], [-4.17, 2.408, 5.5], [0.072, 2.431, 8.006], [-6.196, 5.967, 8.018], [-2.07, 6.065, 8.102], [-4.222, 2.394, 8.17], [-2.051, 3.598, 8.508], [-8.245, -0.007, 8.733], [-4.199, 7.188, 8.981], [-6.269, 3.66, 9.166], [-7.997, 4.343, 11.043], [-7.896, 0.686, 11.155], [-4.66, 6.205, 11.42], [-4.962, 2.57, 11.803], [-6.06, 4.512, 12.124], [-6.017, 0.591, 12.351], [-8.1, 2.536, 12.384], [-8.057, 6.129, 12.439], [-3.609, 4.407, 12.456], [-3.542, 0.706, 12.382], [-2.08, 2.538, 12.768], [-2.02, 6.175, 12.881], [-6.066, 2.634, 14.025], [-7.938, 4.298, 13.972], [-7.967, 0.75, 13.999], [-2.085, 4.306, 14.374], [-2.185, 0.794, 14.433], [-6.258, 6.066, 14.258], [-4.54, 4.388, 14.653], [-4.658, 0.696, 14.485], [-2.116, 6.151, 15.933], [-2.089, 2.558, 16.006], [-0.45, 4.359, 16.185], [-0.459, 0.736, 16.211], [-7.091, 2.544, 16.288], [-7.14, 6.153, 16.428], [-4.595, 2.448, 16.133], [-4.646, 6.254, 16.19], [-7.157, 4.334, 17.989], [-7.096, 0.749, 17.973], [-4.717, 4.338, 17.696], [-4.659, 0.746, 17.917], [-3.087, 2.584, 18.15], [-3.064, 6.116, 18.106], [-1.351, 4.345, 18.398], [-1.363, 0.744, 18.451], [-7.323, 2.555, 19.503], [-7.297, 6.145, 19.549], [-5.632, 4.312, 19.946], [-5.761, 0.776, 20.104], [-3.958, 2.529, 20.379], [-4.044, 6.168, 20.256], [-1.468, 2.599, 20.045], [-1.495, 6.108, 20.017]]}, "structure_relaxed_in_r2scan": {"lattice_angstrom": [[0.0, 7.223, 0.0], [-8.341, 0.0, 0.0], [-5.292, -2.134, 38.141]], "species": ["Ni", "Ni", "Ni", "Ge", "Ni", "Ge", "Ge", "Ge", "Ge", "Ge", "Ge", "Ni", "Ni", "Ni", "Ni", "S", "S", "S", "S", "Cd", "Cd", "Cd", "Cd", "S", "S", "S", "S", "Cd", "Cd", "Cd", "Cd", "S", "S", "S", "S", "Cd", "Cd", "Cd", "Cd", "S", "S", "S", "S", "Cd", "Cd", "Cd", "Cd", "S", "S", "S", "S", "Cd", "Cd", "Cd", "Cd", "S", "S", "S", "S", "Cd", "Cd", "Cd", "Cd", "S", "S", "S", "S", "Cd", "Cd", "Cd", "Cd", "S", "S", "S", "S", "Ni", "Ni", "Ni", "Ni", "Ni", "Ni", "Ge", "Ge", "Ni", "Ge", "Ge", "Ni", "Ni", "Ni", "Ge", "Ge", "Ge", "Ge", "Ni", "Ni", "Ge", "Ge", "Ni", "Ni", "Ni", "Ni", "Ge", "Ge", "Ni", "Ni", "Ge", "Ge", "Ge", "Ge", "Ni", "Ni", "Ge", "Ge", "Ni", "Ni"], "cartesian_positions_angstrom": [[-7.275, 6.56, -16.303], [-7.12, 2.758, -16.267], [-2.715, 4.268, -16.489], [-4.717, 2.841, -16.612], [-2.917, 1.132, -16.399], [-4.661, 6.523, -16.469], [-1.463, 6.475, -16.087], [-1.228, 2.658, -15.757], [-7.53, 4.709, -14.879], [-6.702, 1.004, -14.725], [-3.93, 4.764, -14.624], [-5.507, 3.024, -14.33], [-5.78, 6.141, -14.318], [-1.588, 4.86, -14.352], [-8.121, 2.667, -13.976], [-4.338, 2.435, -12.458], [-1.93, 5.941, -12.407], [-6.168, 6.016, -12.131], [-0.148, 2.348, -11.89], [-4.013, 7.251, -11.622], [-2.312, 3.621, -11.436], [-6.316, 3.575, -11.328], [-8.287, 7.107, -11.324], [-4.121, 0.015, -9.002], [-2.15, 3.618, -8.878], [-6.268, 3.616, -8.795], [-8.328, 7.199, -8.788], [-6.177, 6.052, -8.062], [-0.053, 2.421, -8.069], [-2.107, 6.018, -8.045], [-4.19, 2.367, -8.043], [-6.256, 6.019, -5.5], [-8.341, 2.408, -5.5], [-2.085, 6.019, -5.5], [-4.17, 2.408, -5.5], [-4.17, 7.223, -4.666], [-6.256, 3.612, -4.666], [0.0, 0.0, -4.666], [-2.085, 3.612, -4.666], [-4.17, 7.223, -2.112], [-6.256, 3.612, -2.112], [0.0, 0.0, -2.112], [-2.085, 3.612, -2.112], [-6.256, 6.019, -1.277], [-8.341, 2.408, -1.277], [-2.085, 6.019, -1.277], [-4.17, 2.408, -1.277], [-6.256, 6.019, 1.277], [-8.341, 2.408, 1.277], [-2.085, 6.019, 1.277], [-4.17, 2.408, 1.277], [-4.17, 7.223, 2.112], [-6.256, 3.612, 2.112], [0.0, 0.0, 2.112], [-2.085, 3.612, 2.112], [-4.17, 7.223, 4.666], [-6.256, 3.612, 4.666], [0.0, 0.0, 4.666], [-2.085, 3.612, 4.666], [-6.256, 6.019, 5.5], [-8.341, 2.408, 5.5], [-2.085, 6.019, 5.5], [-4.17, 2.408, 5.5], [0.066, 2.416, 8.008], [-6.189, 5.962, 8.005], [-2.076, 6.046, 8.092], [-4.191, 2.413, 8.168], [-2.014, 3.602, 8.694], [-8.254, -0.035, 8.768], [-4.196, 7.205, 8.973], [-6.265, 3.649, 9.18], [-7.981, 4.362, 11.049], [-7.841, 0.694, 11.172], [-4.597, 6.189, 11.382], [-4.941, 2.584, 11.829], [-6.014, 4.54, 12.208], [-5.922, 0.559, 12.363], [-8.118, 2.546, 12.372], [-8.032, 6.138, 12.442], [-3.562, 4.396, 12.388], [-3.498, 0.676, 12.361], [-2.073, 2.536, 12.754], [-1.981, 6.165, 12.893], [-6.059, 2.582, 13.977], [-7.894, 4.292, 13.981], [-7.92, 0.768, 13.994], [-2.085, 4.293, 14.355], [-2.151, 0.802, 14.406], [-6.242, 6.107, 14.231], [-4.529, 4.383, 14.613], [-4.604, 0.7, 14.49], [-2.111, 6.148, 15.917], [-2.082, 2.555, 15.999], [-0.442, 4.359, 16.166], [-0.458, 0.73, 16.193], [-7.088, 2.546, 16.291], [-7.147, 6.151, 16.397], [-4.603, 2.474, 16.11], [-4.663, 6.232, 16.169], [-7.183, 4.355, 17.978], [-7.12, 0.733, 17.955], [-4.741, 4.343, 17.695], [-4.692, 0.744, 17.888], [-3.116, 2.567, 18.124], [-3.09, 6.13, 18.072], [-1.373, 4.343, 18.357], [-1.39, 0.737, 18.415], [-7.405, 2.562, 19.47], [-7.363, 6.148, 19.558], [-5.695, 4.293, 19.908], [-5.816, 0.807, 20.07], [-3.995, 2.516, 20.352], [-4.127, 6.165, 20.192], [-1.517, 2.589, 20.018], [-1.573, 6.099, 19.984]]}}], "notes_on_the_results": {"notes": ["in cells 1 and 2 the two interfaces together are rich in the semiconductor's anions, as the search could choose among a face's endings and add atoms; a real contact with fewer to draw on could have another barrier", "at electron barriers under 0.18 eV the Fermi level is inside r²SCAN's own conduction band, whose electrons may hold the barrier up", "the search could add or remove atoms at the chemical potentials given, as if from a reservoir, and the interface energy includes what that gained; had the two crystals been their only source, with pure elements left over, the same cells would give 1.63 J/m², or less if those elements reacted in turn", "the calculated gap is 0.2 to 0.4 eV narrower than the measured one"]}, "run_times": ["structure search with the learned potential PET-MAD, 2 runs (115 to 147 atoms): 897 to 1,103 s each on 16 vCPUs (AMD EPYC).", "r²SCAN relaxation in our DFT code, 2 runs (115 to 147 atoms): 142 to 270 s each on 16 vCPUs (AMD EPYC, Intel Xeon).", "r²SCAN single point in our DFT code (147 atoms): 2,864 s on 16 vCPUs (AMD EPYC).", "r²SCAN single point in our DFT code (115 atoms): 284 s on 16 vCPUs (Intel Xeon)."]}